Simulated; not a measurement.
{"formula": "K3AlP2", "space_group": "P-1", "property": "point defect", "of": {"defect": "O on P's site", "site": ["P", "2i", 0.2805, 0.7803, 0.8576]}, "method": {"name": "r²SCAN+rVV10 supercell at one k-point, searched from several starting structures in PBEsol, corrected for its size, and set against HSE06's band edges", "program": "VASP 6.6.1, with our DFT code for the band edges and the permittivity, and pydefect 0.10.1 for the correction"}, "notes": ["Only the nearest neighbours are listed, so longer bonds may be left out."], "caution": "Some of these results are doubtful; see the notes after them.", "values": {"host_band_gap_eV": 1.41, "stable_charges": [1, 0], "further_charges_may_be_stable": true, "transition_levels": [{"charges": "+1/0", "above_valence_band_eV": null, "below_conduction_band_eV": null}], "formation_energy_with_fermi_level_at_valence_band_top_eV": {"+1": -0.06, "0": null, "-1": 2.76}, "formation_energy_with_fermi_level_in_mid_gap_eV": 0.64, "growth_for_these_energies": {"favours_the_defect": "most", "chemical_potentials_from_elements_at_0_K_eV": {"O": -5.48, "P": -1.68}, "in_equilibrium_with": ["elemental K", "solid KAlO₂ from the Materials Project"]}}, "structure": {"cell": {"a": 8.789, "b": 11.744, "c": 15.141, "alpha": 72.58, "beta": 73.25, "gamma": 71.86}, "sites": [["K", "2i", 0.0134, 0.3792, 0.0851], ["K", "2i", 0.0092, 0.425, 0.6597], ["K", "2i", 0.0367, 0.0813, 0.2432], ["K", "2i", 0.1552, 0.0842, 0.807], ["K", "2i", 0.1785, 0.9197, 0.4719], ["K", "2i", 0.2809, 0.2485, 0.8818], ["K", "2i", 0.31, 0.7624, 0.1821], ["K", "2i", 0.3222, 0.398, 0.194], ["K", "2i", 0.326, 0.6217, 0.482], ["K", "2i", 0.3371, 0.573, 0.7448], ["K", "2i", 0.4642, 0.9004, 0.6504], ["K", "2i", 0.4796, 0.1075, 0.0874], ["Al", "2i", 0.0927, 0.8574, 0.9912], ["Al", "2i", 0.1399, 0.2669, 0.4462], ["Al", "2i", 0.3434, 0.6114, 0.9904], ["Al", "2i", 0.3491, 0.2213, 0.5748], ["P", "2i", 0.0126, 0.7072, 0.6568], ["P", "2i", 0.0911, 0.6615, 0.1056], ["P", "2i", 0.1363, 0.1286, 0.5918], ["P", "2i", 0.1722, 0.0128, 0.0377], ["P", "2i", 0.2805, 0.7803, 0.8576], ["P", "2i", 0.3422, 0.3688, 0.4307], ["P", "2i", 0.406, 0.4092, 0.9604], ["P", "2i", 0.4954, 0.828, 0.318]], "relaxed_in": "r²SCAN+rVV10", "starting_structure": "a measured one from the Crystallography Open Database"}, "ground_state": {"method": "r²SCAN+rVV10", "program": "our DFT code", "energy_above_hull_meV_per_atom": 0, "magnetic_order": "none"}, "notes_on_the_results": {"notes": ["Charges from +1 to −1 were calculated, in a supercell of 96 atoms whose images lie 12.3 Å apart. There, at one mean-value k-point, away from Γ, VASP relaxed 13 defect structures with PBEsol, and then, with r²SCAN+rVV10, the best at each charge that the defect held. A relaxation stops, often at its first step in the second functional, once it is predicted to gain under 4 meV more in the first or 8 meV in the second, and that gain is counted. One that runs out of steps may have up to 50 meV left. The size correction (after Kumagai and Oba) uses a static permittivity of 8.7 to 13.0 by axis. Of three sites it is on the one that is lowest at a charge of +1, by 0.07 and 0.79 eV in PBEsol. Its other charges were started only there, and on another site its levels may differ. Of the eight sites that P has, only three were calculated.", "Aligned by the mean electrostatic potential, HSE06's valence-band top lies 0.29 eV below r²SCAN+rVV10's, and its conduction-band bottom 0.11 eV above r²SCAN+rVV10's, whose gap is 1.01 eV with the supercell's settings. Unless it is said below, a deep level stays put while those edges move, so its depth changes by that edge's shift.", "The level (+1/0) isn't settled: at a charge of 0, the search for a trapped electron found only one that has at most a quarter of its orbital on any one atom, and whose depth this method can't give. Such a carrier can still be a small polaron that one atom shares with its neighbours. By r²SCAN or r²SCAN+rVV10, with the self-interaction taken out, most that we examined had over two thirds of their orbital on seven atoms. It isn't known whether the defect can turn negative.", "At a charge of +1, it has 2 Al at 1.84 Å and 3 K at 2.81 to 3.39 Å, where P had 2 Al at 2.42 Å and 6 K at 3.21 to 3.42 Å (of which 3 K are now 3.44 to 4.90 Å away), and lies 0.9 Å off the site, and 2 K atoms have moved 0.9 to 1.1 Å away from the defect's site.", "At a charge of −1 it or the atoms near it can rearrange, but the best such structure that was found misses being stable by 0.05 eV where it comes nearest: it has 2 Al at 1.84 Å and 4 K at 2.82 to 3.43 Å, where P had 2 Al at 2.42 Å and 6 K at 3.21 to 3.42 Å (of which 2 K are now 4.65 to 4.93 Å away), and lies 0.9 Å off the site, and one K atom has moved 1.2 Å away from the defect's site.", "At a charge of −1 at least one starting structure didn't settle, or rearranged the whole cell, and is left out. At a charge of −1 the extra electrons spread widely from each of the search's usual starting structures that settled in PBEsol, whose conduction band lies too low. So four distorted starting structures were relaxed again at a k-point where that band lies 0.33 eV higher. None gave a settled structure with those electrons localised in the gap. A DX centre isn't ruled out.", "These further numbers aren't settled. A state at a charge of 0 isn't counted, since a carrier might trap itself more deeply. If it is counted, then by r²SCAN+rVV10's own states, at +1, 0 and −1, (+1/0) lies 0.23 eV below the conduction-band bottom. At a charge of 0 the search for a trapped electron found one that is bound by 0.45 eV, but only 16% of it lies on its leading atom. The distortion that traps the electron costs 0.65 eV, so that its light would peak at 0.31 eV.", "These numbers aren't settled, and are only for information. With the Fermi level at the valence-band top, the formation energy came out at 1.30 eV or less at a charge of 0. A bound isn't a run's energy, but that of the next charge with a weakly bound carrier added.", "O₂ is taken as no richer than at 1000 K and 1 bar, and all else is at 0 K. With the Fermi level less than 0.06 eV above the valence-band top its energy is below zero, so it would form until it had pushed the Fermi level back.", "The remaining notes are on the crystal's structure and ground state.", "An estimate puts this formula's other structure higher. It rests on a stored DFT result in our DFT code's r²SCAN, shifted by a fit to the scale of our DFT code's r²SCAN+rVV10. Only the shift depends on a structure that a learned potential relaxed.", "At its size, the gap in r²SCAN+rVV10 is typically 20 to 40% too narrow, by our tests, and can be under half the real one."], "on_the_method": {"known_error": "Twenty donors' levels were 0.15 eV from measured ones on average, but the seven deeper than 0.1 eV were 0.4 off and the worst 1.4; formation energies were 0.5 eV off for Schottky and Frenkel pairs, nearly all in halides, and a like calculation of neutral oxygen vacancies was 0.8 eV off."}}, "run_times": {"this_property": ["Our DFT code, r²SCAN single point, 2 runs (48 atoms): 13 s (8 k-points) and 27 s (32 k-points) on 16 vCPUs (AMD EPYC).", "Our DFT code, r²SCAN single point with band energies, 3 runs (48 atoms): from 16 s (8 k-points, bands at 7 k-points) to 35 s (8 k-points, bands at 40 k-points) on 16 vCPUs, summing to 72 s.", "Our DFT code, HSE06 single point (48 atoms, 4 k-points): 3.8 min on 32 vCPUs (Intel Xeon).", "Our DFT code, r²SCAN DFPT Γ-point phonons, permittivity and Born charges with their ground state (48 atoms, 18 k-points, further k-points of its own for the field's response): 13 min on 16 vCPUs (Intel Xeon).", "pydefect, finite-size charge corrections, 16 runs: 2 to 4 s each on 4 vCPUs, summing to 37 s.", "Its runs, timed or not, include those on the perfect crystal, and any on an element, but not those behind its hull of competing phases."]}}